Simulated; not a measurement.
{"material": "amorphous Ta₄₃Al₂₃Zr₁₈Hf₁₆ oxide", "nominal_atomic_percent": {"Al": 7.42, "Hf": 5.16, "O": 67.74, "Ta": 13.87, "Zr": 5.81}, "how_its_cells_were_made": "The learned potential PET-MAD-S 1.6 cooled 6 melts of about 100 atoms (starting temperature 4000 to 4400 K) at 87 to 98 K/ps, with its pressure corrected to DFT's, to 45% of their starting temperature, and then to 300 K in a few ps. VASP, in r²SCAN+rVV10 without spin, then relaxed each glass's atoms and volume at 0 K. Springs kept the hot anions from pairing. So fast a quench leaves more disorder than a real glass has, and the composition may really crystallise or unmix.", "cell": "Number 3 of 6. One cell's values scatter about the glass's.", "atoms_in_the_cell": {"Al": 7, "Hf": 5, "O": 70, "Ta": 15, "Zr": 6}, "structure": {"method": "A learned potential's quench, last relaxed in r²SCAN+rVV10 by our DFT code.", "cubic_cell_side_angstrom": 10.952, "positions_angstrom": {"Al": [[1.45, 4.73, 7.34], [9.08, 1.9, 3.1], [4.74, 8.75, 1.19], [8.47, 8.97, 8.18], [4.03, 4.13, 8.9], [9.73, 10.44, 1.26], [4.45, 6.2, 3.33]], "Hf": [[0.33, 0.12, 3.85], [3.8, 10.73, 4.18], [6.51, 10.82, 10.02], [2.34, 4.48, 1.91], [5.4, 5.81, 0.58]], "O": [[3.06, 5.5, 0.27], [5.04, 5.45, 9.52], [7.7, 4.13, 9.07], [1.41, 8.07, 7.18], [0.73, 7.53, 3.98], [9.46, 8.72, 0.83], [5.56, 0.97, 0.62], [10.09, 1.77, 4.58], [6.67, 9.1, 8.61], [6.1, 6.05, 7.06], [5.23, 1.55, 2.95], [6.77, 9.39, 6.02], [8.33, 7.11, 4.78], [8.04, 0.18, 1.0], [7.28, 5.87, 2.01], [0.61, 9.68, 2.19], [10.2, 0.85, 2.27], [4.29, 8.1, 7.95], [9.33, 9.33, 6.61], [4.53, 4.63, 2.21], [0.15, 0.52, 7.95], [7.26, 3.63, 3.84], [3.64, 9.63, 5.95], [2.72, 6.4, 2.77], [7.17, 9.41, 3.29], [10.24, 6.79, 10.17], [8.24, 7.13, 8.28], [0.18, 5.3, 8.56], [9.07, 4.93, 10.84], [7.58, 1.05, 3.57], [8.43, 10.57, 9.14], [0.68, 3.28, 6.7], [5.98, 5.81, 4.34], [4.28, 2.93, 10.21], [5.25, 0.65, 5.44], [7.34, 1.85, 9.92], [10.63, 10.73, 10.68], [9.86, 2.43, 10.35], [2.88, 8.92, 3.72], [9.65, 9.8, 4.05], [2.24, 4.34, 9.06], [3.29, 4.97, 7.08], [2.99, 2.62, 1.64], [9.48, 4.59, 4.7], [3.81, 6.5, 5.07], [4.72, 7.75, 10.5], [4.75, 10.05, 2.5], [6.24, 9.52, 0.63], [1.92, 7.37, 9.71], [0.81, 7.16, 1.01], [9.63, 6.13, 2.75], [4.83, 3.5, 5.03], [1.68, 9.73, 9.08], [5.07, 7.25, 2.05], [6.12, 0.8, 8.06], [2.94, 8.91, 0.81], [0.87, 9.98, 5.56], [9.16, 4.75, 7.14], [0.74, 4.48, 0.69], [6.35, 3.82, 0.63], [5.31, 3.53, 7.7], [8.95, 2.01, 7.84], [4.48, 10.31, 9.37], [10.19, 8.83, 8.76], [2.2, 0.78, 3.9], [7.3, 2.52, 6.15], [1.02, 5.85, 5.88], [1.04, 4.37, 3.49], [8.74, 3.07, 1.86], [7.11, 6.72, 10.64]], "Ta": [[1.79, 8.17, 2.27], [6.53, 10.88, 2.21], [9.17, 5.53, 8.8], [7.82, 5.46, 3.74], [9.84, 0.9, 9.28], [6.15, 2.22, 4.58], [1.32, 5.59, 10.27], [4.75, 2.65, 1.01], [4.86, 5.14, 6.06], [8.22, 3.27, 0.11], [3.36, 8.76, 9.46], [0.05, 5.68, 4.23], [8.23, 8.97, 4.85], [6.94, 2.56, 8.04], [0.35, 9.62, 7.33]], "Zr": [[8.9, 6.77, 0.91], [6.1, 7.07, 8.82], [2.27, 7.86, 5.43], [5.27, 10.07, 7.1], [0.3, 8.66, 10.43], [9.82, 3.01, 6.23]]}}, "density": {"method": "The volume that VASP's r²SCAN+rVV10 gave after the learned potential's quench.", "known_error": "It was 4% from the measured density (root mean square) in 45 oxide glasses and dense films.", "g_per_cm3": 6.91}, "thermal_conductivity": {"method": "Calculated by the harmonic theory of Allen and Feldman, in r²SCAN+rVV10 without spin, by our plane-wave PAW DFT code. That relaxed the cell's atoms again at its volume, to 0.003 eV/Å, and found its force constants by perturbation theory, at 500 eV and Γ. They were interpolated to 4×4×4 wavevectors, with the long-ranged forces of the Born charges. A mode's diffusivity sums its couplings to the others by the heat flux, and we gave that sum's delta function a Gaussian's standard deviation of 1.2 meV, which is four spacings of the lower half of the modes. The modes have Bose–Einstein statistics, and the structure is frozen at every temperature. Anharmonicity, the long free paths of sound waves, any electrons' heat and a film's interfaces are left out.", "known_error": "It usually reads low, and it failed its check on films. For about 55 bulk oxide glasses at room temperature, it gave a median 0.8 of the measured value, and 0.65 to 1.1 for eight in ten. About a quarter of those were measured as diffusivities, which we multiplied by our own heat capacities. For 19 oxide and nitride films the median was 0.8 too, but that range was 0.5 to 1.6, and it predicted the changes between one laboratory's films no better than assuming none. In–Zn and In–Ga–Zn oxides read 0.45 to 0.75, and no oxide of Hf or Zr could be checked. Other temperatures are nearly unchecked, and the cold values can be much lower still, as Si₃N₄'s was at 100 K.", "at_300_k_w_per_m_k": 0.771, "along_x_y_and_z_at_300_k_w_per_m_k": [0.759, 0.712, 0.843], "by_temperature_w_per_m_k": {"100 K": 0.363, "150 K": 0.511, "200 K": 0.624, "250 K": 0.709, "300 K": 0.771, "400 K": 0.852, "500 K": 0.898, "600 K": 0.926}}, "dielectric_response": {"method": "Perturbation theory in r²SCAN+rVV10 by our DFT code, on a shifted 2×2×2 mesh, with the ions' part from the harmonic modes at Γ. One soft mode can dominate that part in a cell.", "known_error": "These weren't themselves checked against measurements. In 356 oxide cells both constants were a median 2% above those of a method in VASP, whose static constant erred by about 25% against measured oxides. That one was 1.6 to 1.8 times too high for five of nine films with much La or Zr, and only 0.4 to 0.6 of the four highest measured constants, those of Nb₂O₅, SrTa₂O₆, LaLuO₃ and a bismuth borate.", "electronic_dielectric_constant": 4.13, "static_dielectric_constant": 22.4, "mean_born_charges_e": {"Al": 3.19, "Hf": 4.95, "O": -2.37, "Ta": 5.87, "Zr": 5.12}}, "run_times": ["r²SCAN+rVV10 relaxation, perturbation theory with a field and Allen–Feldman sums in our DFT code (103 atoms): 727 s on 16 vCPUs (AMD EPYC)."]}